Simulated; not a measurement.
{"formula": "Co3GaGe2", "space_group": "P6/mmm", "property": "surface energy and work function", "of": {"face": "(1 0 -1 0)", "termination": "half a plane of CoGa, with Ge at 1.43 Å beneath it as cut"}, "method": {"name": "r²SCAN on a slab", "program": "dft", "known_error": "In our r²SCAN tests on four faces of Fe and Ni, work functions were 0.25 to 1.0 eV too low, and Fe's mean surface energy matched measurement; other magnets' are untested."}, "notes": ["The slab was started in the crystal's magnetic order, and no other was tried at the face.", "The surface stress is rough: in our test on one face of a metal, it went from 0.8 to 1.9 N/m with the mesh and the thickness.", "The moments are sizes, for each element's outermost atoms, however deep those lie. Each is within a sphere whose radius is about 0.4 of its atom's shortest bond, so a change in that bond at the face changes the value by that alone.", "The cut leaves half of one plane on each side, and a face that ends in a whole plane can have very different values.", "The cut breaks 10.4 Co–Co (2.45 to 2.50 Å), 10.4 Co–Ga (2.45 to 2.50 Å) and 10.4 Co–Ge (2.40 Å) bonds per nm², for the two new faces together.", "The slab is bare and stoichiometric. A learned potential (PET-OMat) chose its cut and starting positions, from which r²SCAN relaxed it. A reconstruction may have been missed, and no other thickness was tried.", "The remaining notes are on the crystal's structure and ground state.", "r²SCAN puts the magnetic metals Cr, Fe and Co too low in energy beside many of their compounds, so one that has been made can seem unstable, most of all where that element is among its competing phases.", "r²SCAN can give a metal moments that are too large, or that the real one lacks, and can choose the wrong order."], "caution": "Some of these results are doubtful; see the notes after them.", "values": {"surface_energy_J_per_m2": 1.76, "work_function_eV": 4.52, "tensile_surface_stress_averaged_over_directions_N_per_m": 0.8, "outer_atoms_move_out_from_slab_middle_A": {"Co": -0.1, "Ga": -0.01}, "moment_within_spheres_of_topmost_atoms_μB": {"Co": 1.54}, "their_moment_within_spheres_in_the_crystal_μB": {"Co": 0.92}}, "structure": {"cell": {"a": 4.969, "c": 3.853}, "sites": [["Co", "3f", 0.5, 0, 0], ["Ga", "1a", 0, 0, 0], ["Ge", "2d", "1/3", "2/3", 0.5]], "relaxed_in": "r²SCAN", "starting_structure": "a calculated one, made by putting other elements into a structure from the Materials Project or the Crystallography Open Database and relaxing it with the learned potential PET-OMat", "slab": {"atoms": 36, "thickness_A": 12.8, "surface_cell": {"a": 5.0, "b": 7.71, "gamma": 90.0}}}, "ground_state": {"method": "r²SCAN", "program": "dft", "energy_above_hull_meV_per_atom": 10, "magnetic_order": "antiferromagnetic"}, "notes_on_the_results": {"notes": ["Those differ slightly, which adds to the error of any difference between the runs, and can by itself fail a check.", "Another cut of this face gives 1.73 J/m², as the mean of its two sides.", "The remaining notes are on the crystal's structure and ground state.", "In its magnetic order, a distortion strains the crystal by up to 1.2% and shifts atoms by up to 0.02 Å, which is averaged out in the structure that is given."]}, "run_times": {"this_property": ["The learned potential PET-OMat, first guess at the structure, which DFT may not use (12 atoms): 7 s on 4 vCPUs (AMD EPYC).", "The learned potential PET-OMat, screening and relaxations of candidate slabs, 3 runs (at most 96 atoms): from 61 s (1 face) to 2.4 min (11 faces) on 16 vCPUs (AMD EPYC), summing to 4.5 min.", "r²SCAN relaxation in a fixed cell (24 atoms, 64 k-points, spin-polarised, cell with vacuum, 4 steps): 8.6 min on 16 vCPUs (AMD EPYC).", "r²SCAN single point, 10 runs (spin-polarised): from 29 s (12 atoms, 1,296 k-points) to 9.2 min (48 atoms, 55 k-points, cell with vacuum) on 16 vCPUs (AMD EPYC), summing to 37 min.", "r²SCAN relaxation in a fixed cell, 6 runs (spin-polarised, cell with vacuum): from 89 s (24 atoms, 64 k-points, 4 steps) to 8.7 min (48 atoms, 32 k-points, 6 steps) on 16 vCPUs (AMD EPYC), summing to 32 min.", "Together these used 22 vCPU-hours.", "These runs were for 7 cuts of its faces together."]}}